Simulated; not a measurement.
{"material": "amorphous Si₈₀Ge₁₂P₈ oxide", "nominal_atomic_percent": {"Ge": 3.95, "O": 67.11, "P": 2.63, "Si": 26.32}, "how_its_cells_were_made": "The learned potential PET-MAD-S 1.6 cooled 6 melts of about 99 atoms (starting temperature 4400 to 4500 K) at 97 to 99 K/ps, with its pressure corrected to DFT's, to 45% of their starting temperature, and then to 300 K in a few ps. VASP, in r²SCAN+rVV10 without spin, then relaxed each glass's atoms and volume at 0 K. Springs kept the hot anions from pairing. So fast a quench leaves more disorder than a real glass has, and the composition may really crystallise or unmix.", "cell": "Number 4 of 6. One cell's values scatter about the glass's.", "atoms_in_the_cell": {"Ge": 4, "O": 67, "P": 2, "Si": 27}, "structure": {"method": "A learned potential's quench, last relaxed in r²SCAN+rVV10 by our DFT code.", "cubic_cell_side_angstrom": 11.603, "positions_angstrom": {"Ge": [[8.01, 0.69, 2.45], [0.08, 11.43, 10.23], [6.28, 3.43, 8.78], [4.24, 5.51, 7.4]], "O": [[1.71, 4.11, 1.01], [3.94, 4.62, 3.43], [6.32, 7.64, 4.91], [6.06, 3.12, 10.49], [4.32, 1.94, 0.54], [10.53, 4.77, 3.78], [8.59, 7.93, 9.55], [5.12, 9.48, 2.68], [4.61, 7.12, 6.87], [9.7, 3.48, 11.28], [1.18, 3.44, 3.51], [10.42, 7.81, 11.55], [6.09, 9.01, 9.39], [5.03, 2.58, 4.69], [7.19, 7.82, 7.36], [5.58, 4.97, 8.37], [5.23, 4.36, 1.14], [1.5, 5.59, 10.46], [3.39, 1.57, 9.06], [8.16, 10.18, 8.26], [8.99, 1.06, 8.86], [1.27, 7.55, 8.86], [0.37, 4.33, 5.91], [2.58, 8.42, 2.99], [3.76, 4.42, 6.12], [8.41, 3.32, 4.2], [3.7, 10.1, 10.09], [8.85, 0.7, 3.97], [0.34, 5.21, 8.34], [8.29, 10.94, 10.8], [10.26, 7.44, 2.46], [1.42, 2.88, 10.31], [3.22, 11.15, 0.86], [4.07, 0.12, 6.95], [8.54, 5.99, 11.31], [2.87, 8.6, 0.37], [3.99, 0.87, 2.97], [5.55, 0.01, 9.17], [8.68, 1.83, 6.38], [6.5, 1.48, 2.74], [2.8, 5.53, 8.39], [7.97, 3.45, 8.41], [10.47, 3.09, 7.83], [8.17, 5.97, 3.99], [10.88, 0.99, 11.25], [7.87, 8.57, 0.34], [3.43, 6.34, 1.53], [5.99, 5.04, 5.01], [7.83, 10.7, 1.83], [3.64, 4.11, 10.75], [5.49, 9.57, 6.49], [8.8, 1.59, 1.21], [5.64, 0.06, 4.86], [0.91, 7.24, 1.29], [10.85, 5.54, 0.83], [1.16, 10.38, 11.07], [11.15, 2.65, 1.67], [5.56, 2.19, 7.77], [5.82, 6.32, 2.72], [0.94, 0.66, 8.98], [3.51, 10.07, 4.86], [10.46, 10.52, 9.43], [1.92, 1.61, 1.67], [1.5, 2.87, 7.71], [5.92, 10.4, 11.55], [8.66, 4.5, 1.88], [10.76, 2.32, 4.8]], "P": [[1.47, 6.12, 8.97], [10.98, 7.06, 1.25]], "Si": [[4.68, 10.77, 5.79], [10.14, 2.13, 0.51], [4.63, 0.95, 8.23], [7.47, 10.14, 0.36], [4.66, 4.13, 4.8], [2.46, 7.63, 1.56], [0.24, 3.85, 7.44], [5.32, 10.27, 10.05], [4.84, 3.36, 11.54], [8.95, 11.11, 9.32], [3.4, 1.01, 1.48], [8.95, 4.67, 3.46], [6.6, 6.27, 4.13], [8.84, 7.59, 11.1], [7.52, 8.73, 8.64], [9.16, 2.03, 4.85], [1.1, 2.96, 1.97], [11.53, 3.72, 4.49], [1.83, 1.99, 9.01], [3.82, 9.37, 3.44], [4.59, 5.42, 2.17], [5.89, 8.01, 6.41], [2.06, 4.17, 11.04], [9.39, 4.85, 0.49], [9.03, 2.35, 7.87], [2.72, 10.08, 11.37], [5.32, 1.25, 3.81]]}}, "density": {"method": "The volume that VASP's r²SCAN+rVV10 gave after the learned potential's quench.", "known_error": "It was 4% from the measured density (root mean square) in 45 oxide glasses and dense films.", "g_per_cm3": 2.32}, "thermal_conductivity": {"method": "Calculated by the harmonic theory of Allen and Feldman, in r²SCAN+rVV10 without spin, by our plane-wave PAW DFT code. That relaxed the cell's atoms again at its volume, to 0.003 eV/Å, and found its force constants by perturbation theory, at 500 eV and Γ. They were interpolated to 4×4×4 wavevectors, with the long-ranged forces of the Born charges. A mode's diffusivity sums its couplings to the others by the heat flux, and we gave that sum's delta function a Gaussian's standard deviation of 1.5 meV, which is four spacings of the lower half of the modes. The modes have Bose–Einstein statistics, and the structure is frozen at every temperature. Anharmonicity, the long free paths of sound waves, any electrons' heat and a film's interfaces are left out.", "known_error": "It usually reads low, and it failed its check on films. For about 55 bulk oxide glasses at room temperature, it gave a median 0.8 of the measured value, and 0.65 to 1.1 for eight in ten. About a quarter of those were measured as diffusivities, which we multiplied by our own heat capacities. For 19 oxide and nitride films the median was 0.8 too, but that range was 0.5 to 1.6, and it predicted the changes between one laboratory's films no better than assuming none. In–Zn and In–Ga–Zn oxides read 0.45 to 0.75, and no oxide of Hf or Zr could be checked. Other temperatures are nearly unchecked, and the cold values can be much lower still, as Si₃N₄'s was at 100 K.", "at_300_k_w_per_m_k": 0.75, "along_x_y_and_z_at_300_k_w_per_m_k": [0.728, 0.741, 0.779], "by_temperature_w_per_m_k": {"100 K": 0.399, "150 K": 0.54, "200 K": 0.634, "250 K": 0.7, "300 K": 0.75, "400 K": 0.818, "500 K": 0.862, "600 K": 0.891}}, "dielectric_response": {"method": "Perturbation theory in r²SCAN+rVV10 by our DFT code, on a shifted 2×2×2 mesh, with the ions' part from the harmonic modes at Γ. One soft mode can dominate that part in a cell.", "known_error": "These weren't themselves checked against measurements. In 356 oxide cells both constants were a median 2% above those of a method in VASP, whose static constant erred by about 25% against measured oxides. That one was 1.6 to 1.8 times too high for five of nine films with much La or Zr, and only 0.4 to 0.6 of the four highest measured constants, those of Nb₂O₅, SrTa₂O₆, LaLuO₃ and a bismuth borate.", "electronic_dielectric_constant": 2.14, "static_dielectric_constant": 3.88, "mean_born_charges_e": {"Ge": 3.25, "O": -1.57, "P": 3.32, "Si": 3.17}}, "run_times": ["r²SCAN+rVV10 relaxation, perturbation theory with a field and Allen–Feldman sums in our DFT code (100 atoms): 908 s on 16 vCPUs (AMD EPYC)."]}